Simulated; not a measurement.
{"formula": "Y2HfO5", "space_group": "Pnma", "property": "Bader charges", "method": {"name": "r²SCAN, with Bader's analysis of the density", "program": "our DFT code", "known_error": "In our tests on over 100 crystals, our DFT code's and VASP's mean charges of an element differed by 0.01 e in the median, and by about 0.3 e at most, in perchlorates, where our DFT code's match a calculation with all the electrons."}, "notes": ["Sites are numbered by element in the order of the structure's list, and are given only where an element's atoms differ by 0.05 e or more.", "A Bader charge is not an oxidation state: in a salt it's usually smaller, and in an alloy it also counts how the atoms share the space.", "Our own script averages the atoms' charges, and gives any maximum of the density on a bond between two like atoms of a non-metal or metalloid to those atoms.", "The values leave out spin–orbit coupling.", "The remaining notes are on the crystal's structure and ground state.", "The gap in r²SCAN is typically 20 to 30% too narrow, by our tests."], "caution": "The crystal's structure or ground state is in some doubt; see the notes after the results.", "structure": {"cell": {"a": 7.484, "b": 3.73, "c": 15.696}, "sites": [["Y", "4c", 0.0967, 0.25, 0.0887], ["Y", "4c", 0.1374, 0.25, 0.7406], ["Hf", "4c", 0.1266, 0.25, 0.4285], ["O", "4c", 0.3033, 0.25, 0.3309], ["O", "4c", 0.3591, 0.25, 0.5041], ["O", "4c", 0.4077, 0.25, 0.1545], ["O", "4c", 0.3986, 0.25, 0.6795], ["O", "4c", 0.4051, 0.25, 0.9688]], "relaxed_in": "r²SCAN", "starting_structure": "a calculated one from the Materials Project"}, "values": {"mean_charges_e": {"Y": 2.25, "Hf": 2.68, "O": -1.44}, "charges_of_unlike_sites_e": {"O1": -1.44, "O2": -1.44, "O3": -1.46, "O4": -1.47, "O5": -1.38}, "mean_basin_volumes_Å3": {"Y": 12.8, "Hf": 10.2, "O": 14.8}}, "ground_state": {"method": "r²SCAN", "program": "our DFT code", "energy_above_hull_meV_per_atom": 33, "magnetic_order": "none"}, "notes_on_the_results": {"notes": ["The remaining notes are on the crystal's structure and ground state.", "Learned potentials relaxed some other structures of this formula and put them higher, and DFT didn't calculate them, so one may still be lower."]}, "run_times": {"this_property": ["Our DFT code, r²SCAN single point with Bader charges (32 atoms, 100 k-points): 20 s on 16 vCPUs (AMD EPYC)."]}}